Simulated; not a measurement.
{"formula": "C11H23Cl2NSi2Ti", "space_group": "P-1", "property": "Bader charges", "method": {"name": "r²SCAN+rVV10, with Bader's analysis of the density", "program": "our DFT code", "known_error": "In our tests on over 100 crystals, our DFT code's and VASP's mean charges of an element differed by 0.01 e in the median, and by about 0.3 e at most, in perchlorates, where our DFT code's match a calculation with all the electrons."}, "notes": ["Sites are numbered by element in the order of the structure's list, and are given only where an element's atoms differ by 0.05 e or more.", "A Bader charge is not an oxidation state: in a salt it's usually smaller, and in an alloy it also counts how the atoms share the space.", "Our own script averages the atoms' charges, and gives any maximum of the density on a bond between two like atoms of a non-metal or metalloid to those atoms.", "The remaining notes are on the crystal's structure and ground state.", "In a crystal of molecules, the gap in r²SCAN+rVV10 was typically 35 to 45% narrower than by G₀W₀ in our tests."], "values": {"mean_charges_e": {"N": -2.03, "H": 0.04, "Ti": 1.98, "Si": 2.98, "C": -0.51, "Cl": -0.63}, "charges_of_unlike_sites_e": {"H1": 0.03, "H2": 0.02, "H3": 0.1, "H4": 0.03, "H5": 0.01, "H6": 0.04, "H7": 0.09, "H8": 0.03, "H9": 0.02, "H10": 0.03, "H11": 0.01, "H12": 0.03, "H13": 0.03, "H14": 0.03, "H15": 0.09, "H16": 0.02, "H17": 0.02, "H18": 0.03, "H19": 0.09, "H20": 0.11, "H21": 0.02, "H22": 0.03, "H23": 0.02, "C1": -0.79, "C2": -0.79, "C3": -0.14, "C4": -0.81, "C5": -0.14, "C6": -0.79, "C7": -0.18, "C8": -0.81, "C9": -0.18, "C10": -0.79, "C11": -0.16}, "mean_basin_volumes_Å3": {"N": 17.7, "H": 6.8, "Ti": 8.7, "Si": 4.2, "C": 12.4, "Cl": 32.4}}, "structure": {"cell": {"a": 6.684, "b": 8.711, "c": 13.922, "alpha": 83.97, "beta": 86.74, "gamma": 80.72}, "sites": [["N", "2i", 0.1914, 0.2973, 0.2735], ["H", "2i", 0.005, 0.1355, 0.4628], ["H", "2i", 0.0789, 0.3085, 0.4936], ["H", "2i", 0.1295, 0.2435, 0.9401], ["H", "2i", 0.1622, 0.3062, 0.6852], ["H", "2i", 0.1829, 0.4897, 0.6212], ["H", "2i", 0.1627, 0.587, 0.1029], ["H", "2i", 0.159, 0.9474, 0.022], ["H", "2i", 0.1909, 0.7355, 0.1759], ["H", "2i", 0.2044, 0.1258, 0.5426], ["H", "2i", 0.2359, 0.4564, 0.7451], ["H", "2i", 0.2545, 0.5022, 0.4518], ["H", "2i", 0.2049, 0.6881, 0.388], ["H", "2i", 0.2773, 0.9147, 0.322], ["H", "2i", 0.3702, 0.7002, 0.6736], ["H", "2i", 0.3811, 0.3873, 0.0292], ["H", "2i", 0.3255, 0.859, 0.5854], ["H", "2i", 0.395, 0.5824, 0.159], ["H", "2i", 0.435, 0.5652, 0.3648], ["H", "2i", 0.4273, 0.9096, 0.1601], ["H", "2i", 0.4271, 0.8206, 0.837], ["H", "2i", 0.4344, 0.9082, 0.4198], ["H", "2i", 0.4442, 0.6752, 0.5517], ["H", "2i", 0.5311, 0.9521, 0.3021], ["Ti", "2i", 0.1198, 0.2064, 0.1659], ["Si", "2i", 0.1386, 0.5025, 0.2815], ["Si", "2i", 0.3184, 0.1801, 0.3706], ["C", "2i", 0.1372, 0.4323, 0.6908], ["C", "2i", 0.1358, 0.189, 0.4775], ["C", "2i", 0.2285, 0.19, 0.997], ["C", "2i", 0.2297, 0.6102, 0.1684], ["C", "2i", 0.2427, 0.0358, 0.04], ["C", "2i", 0.2732, 0.5668, 0.3812], ["C", "2i", 0.3616, 0.2664, 0.0443], ["C", "2i", 0.3947, 0.9698, 0.3491], ["C", "2i", 0.3846, 0.0158, 0.1139], ["C", "2i", 0.4346, 0.7555, 0.6074], ["C", "2i", 0.461, 0.1574, 0.1155], ["Cl", "2i", 0.062, 0.9847, 0.7715], ["Cl", "2i", 0.1383, 0.6179, 0.8985]], "relaxed_in": "r²SCAN+rVV10", "starting_structure": "a measured one from the Crystallography Open Database"}, "ground_state": {"method": "r²SCAN+rVV10", "program": "our DFT code", "energy_above_hull_meV_per_atom": 78, "magnetic_order": "none"}, "notes_on_the_results": {"notes": ["The remaining notes are on the crystal's structure and ground state.", "Its volume ends 5% smaller than in the measured structure from which it began. The calculation leaves out thermal and zero-point expansion."]}, "run_times": {"this_property": ["Our DFT code, r²SCAN+rVV10 single point with Bader charges (80 atoms, 60 k-points): 68 s on 16 vCPUs (Intel Xeon)."]}}